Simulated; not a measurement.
{"property": "core-level binding energies and their shifts (XPS)", "surface": "β-Si₃N₄(10-10) with 4.5 NH₂ and 4.5 NH per nm²", "species": "InMe3 (trimethylindium), adsorbed whole. Its In is bonded to 1 N of the surface.", "structure_from": "r²SCAN+rVV10 in our DFT code relaxed it, after a search with a learned potential. It's the lowest structure found in which the adsorbate stays whole, and its reactions, which may lead lower, weren't searched for. In that functional it lies at -1.27 eV from the clean slab and the free adsorbate.", "series": ["Core levels after adsorption of the compounds MMe3 on β-Si₃N₄(10-10) with 4.5 NH₂ and 4.5 NH per nm², changing the central atom M", "Core levels after adsorption of InMe3 on NHx-ended silicon nitride, changing its form and face"], "slab": "The slab was cut from the bulk crystal, with six planes of Si. Its lowest layers are held at the bulk's places, and their cut bonds are capped with H. Its top was annealed with the learned potential PET-MAD-S 1.6, and r²SCAN+rVV10 then chose among several forms. Here its cell has 36 Si, 54 N, 39 H, In and 3 C in all, on 1.32 nm², which makes 0.76 of the added species per nm².", "definition": "A binding energy is the energy that takes one electron out of that atom's core shell, with the other electrons relaxed and the nuclei held, as in the main line of an X-ray photoelectron spectrum (XPS). It counts from the clean face's vacuum level, with the substrate's own lines held where they are on the clean face, as spectra are aligned in practice. A measured spectrum counts from the sample's Fermi level, and so lies several eV lower, so it's the distances between the lines here, the substrate's included, that compare with one. A shift is this line less the other, so that a positive one is a higher binding energy. Its initial-state part is the change in the depth of the shell's Kohn–Sham level without a hole, and its final-state part is the rest, which is negative where the hole is better screened. Satellites, multiplets and vibrations are left out.", "method": "Plane-wave PAW DFT in VASP 6.6.1, in r²SCAN, HSE06 and PBEsol, all on that one structure, with a cutoff of 450 eV, real-space projectors, Gaussian smearing of 0.05 eV, the Γ point, and the Coulomb kernel cut off across the vacuum. The PAW files are Si_GW, N_GW, H, In_d and C. Each energy is the difference of two self-consistent total energies, with and without the hole (ΔSCF). The hole is spherical and has no spin, and the rest of the core is frozen. The runs have no spin. The electron leaves the slab. Our own classical correction turns the thin slab, with a hole in every cell, into a thick solid with one hole. It treats the hole as a charge in a layered dielectric (after Komsa and Pasquarello, Phys. Rev. Lett. 110, 095505, 2013), whose permittivity is the slab's own answer to a field in r²SCAN. With a hole the bands' fillings are held, with few or no empty bands, so VASP's warnings of too few bands and of their order are expected. The energy is minimised until a step gains under 3 meV, or for at most 16 steps (twice, if those still gain over 30), in PBEsol from the ground state's orbitals, and then in each other functional from the last one's. That aims at the state which grows out of the ground state, though where the hole pulls an empty level down, electrons can drift into it. Charges are Bader's, from critic2, and count the hole's own. They're only a rough guide to a shift, since a hole makes its atom's basin swell, and the border between two atoms of one element moves easily. So a species' gain of Bader electrons overstates what the hole draws from the slab, most of all where its atom is bonded to the surface. A bond here is a distance within about 0.4 Å of the sum of two covalent radii.", "scale": "The calculation gives only differences, so each functional is made to match one measured line of each element, which no shift depends on: In 3d5/2 at 443.9 eV from the Fermi level in indium (as given by the X-Ray Data Booklet), with HSE06 made to match r²SCAN on InMe3 gas instead; C 1s at 290.84 eV in CH4 gas (as given by Wang and Chong, 2025); N 1s at 405.52 eV in NH3 gas (as given by Jana and Herbert, 2023); Si 2p3/2 at 107.1 eV in SiH4 gas (our estimate from the 107.3 eV that Ozaki et al., 2016 give for Si 2p, which we take for the doublet's centre). ", "known_errors": "Our lab check was on OH, water and small molecules on oxides, half of them on TiO₂. r²SCAN missed 14 measured shifts between two lines of one element in one sample by 0.30 eV on average, or 11% of their mean size (HSE06 by 0.31 eV and PBEsol by 0.29 eV), and by 1.1 at most, and had the right sign in 14 of the 14 of 0.2 eV or more. It missed 4 distances between lines of unlike elements by 0.34 eV on average, or 0.16% (HSE06 by 0.26 eV and PBEsol by 0.53 eV), and by 0.5 at most. That met our own marks. It had no case like this one, with such a species on this sort of substrate, so these values' errors may be larger. The scale of In is set in a metallic crystal, and carries over to other materials less well. On such scales r²SCAN's binding energies of gases were off from measurements by -0.1 to +0.1 eV for Sn, -1.2 to -0.3 eV for Ti, -1.1 to -0.3 eV for Cr, +0.3 to +0.4 eV for Fe and +0.2 to +0.9 eV for Co (at most 0.3%), and no other element was tested. A distance between such a line and another element's has that error too, and shifts between like compounds should be surer. On the molecules by which we chose the PAW files, r²SCAN's shifts differed on average from those of all-electron PySCF, whose whole core relaxes, by 0.04 eV for In (2%; 3 molecules; 0.08 eV in the final-state part alone), 0.05 eV for C (1%; 10 molecules; 0.03 eV in the final-state part alone), 0.04 eV for N (1%; 8 molecules; 0.02 eV in the final-state part alone) and 0.18 eV for Si (7%; 6 molecules; 0.11 eV in the final-state part alone). In tests on a few insulators and semiconductors, a line moved by 0.03 eV on average and 0.16 at most with the holes twice as far apart, at the same coverage (21 holes, in PBEsol); by 0.03 eV on average and 0.10 at most with a thicker slab (9 holes, in PBEsol); by 0.01 eV on average and 0.08 at most with a finer k-mesh (15 holes, in PBEsol); by 0.03 eV on average and 0.13 at most with a cutoff of 600 eV and exact projectors (9 holes, in r²SCAN). Between our thin slabs of one compound, the distance of the substrate's own lines from each other varies by up to about 0.4 eV (0.7 in SrTiO₃). No shift of a surface species from a free molecule was checked against measurements, and such a one also has the error of the face's vacuum level. The lines are for this coverage, and include the field of the species in the other cells. In three PBEsol tests outside metals, a quarter of the coverage moved a line by 0.14 to 0.37 eV, or 14 to 27% of the species' change to the vacuum level. A line also depends on its structure: bonds 0.02 Å shorter moved one molecule's Hf 4f by 0.22 eV.", "substrate": {"about": "Its own lines are of a hole on one atom near the clean slab's middle, which is only 4 Å under its outermost atoms, moved by their initial-state shifts to the mean of that element's atoms there.", "binding_energy_eV": {"Si 2p3/2": {"r²SCAN": 105.57, "HSE06": 105.59, "PBEsol": 105.45}, "N 1s": {"r²SCAN": 401.35, "HSE06": 401.4, "PBEsol": 401.47}}, "electronic_permittivity_in_the_slab's_middle_in_r²SCAN": 3.7, "change_of_the_vacuum_level_from_the_clean_face's_in_r²SCAN_eV": 0.51}, "lines": [{"line": "In 3d5/2", "atom": "In1", "which_is": "In in InMe3, bonded to 3 C, and to N of the surface", "atoms_like_it_with_itself": 1, "bond_lengths_ang": {"C": [2.19, 2.21, 2.21], "surface N": [2.35]}, "height_over_the_clean_face's_outermost_heavy_atom_ang": 1.4, "binding_energy_eV": {"r²SCAN": 448.02, "HSE06": 448.0, "PBEsol": 447.99}, "shifts": [{"from": "free InMe3's In bonded to 3 C", "eV": {"r²SCAN": -2.48, "HSE06": -2.49, "PBEsol": -2.51}, "initial-state_part_in_r²SCAN_eV": -1.31, "final-state_part_in_r²SCAN_eV": -1.17}], "in_r²SCAN": {"bader_charge_without_and_with_the_hole_e": [1.26, 1.61], "species'_gain_of_bader_electrons_with_the_hole": 0.15, "correction_for_the_hole's_images_already_included_eV": 2.55}}, {"line": "C 1s", "atom": "C2", "which_is": "C in InMe3, bonded to 3 H and In", "atoms_like_it_with_itself": 1, "bond_lengths_ang": {"H": [1.09, 1.09, 1.09], "In": [2.19]}, "height_over_the_clean_face's_outermost_heavy_atom_ang": 3.3, "binding_energy_eV": {"r²SCAN": 287.53, "HSE06": 287.54, "PBEsol": 287.62}, "shifts": [{"from": "free InMe3's C bonded to 3 H and In", "eV": {"r²SCAN": -1.82, "HSE06": -1.84, "PBEsol": -1.85}, "initial-state_part_in_r²SCAN_eV": -1.03, "final-state_part_in_r²SCAN_eV": -0.79}], "in_r²SCAN": {"bader_charge_without_and_with_the_hole_e": [-0.42, -1.19], "species'_gain_of_bader_electrons_with_the_hole": 0.09, "correction_for_the_hole's_images_already_included_eV": 2.77}}, {"line": "C 1s", "atom": "C3", "which_is": "C in InMe3, bonded to 3 H and In", "atoms_like_it_with_itself": 2, "bond_lengths_ang": {"H": [1.09, 1.09, 1.09], "In": [2.21]}, "height_over_the_clean_face's_outermost_heavy_atom_ang": 1.0, "binding_energy_eV": {"r²SCAN": 287.65, "HSE06": 287.67, "PBEsol": 287.74}, "shifts": [{"from": "free InMe3's C bonded to 3 H and In", "eV": {"r²SCAN": -1.7, "HSE06": -1.72, "PBEsol": -1.74}, "initial-state_part_in_r²SCAN_eV": -0.62, "final-state_part_in_r²SCAN_eV": -1.08}], "in_r²SCAN": {"bader_charge_without_and_with_the_hole_e": [-0.35, -1.18], "species'_gain_of_bader_electrons_with_the_hole": 0.1, "correction_for_the_hole's_images_already_included_eV": 2.49}}, {"line": "N 1s", "atom": "N4", "which_is": "surface N bonded to 2 H and Si, and to In of the species", "atoms_like_it_with_itself": 1, "bond_lengths_ang": {"H": [1.02, 1.02], "Si": [1.76], "species In": [2.35]}, "hydrogen_bonds": ["donated to N, 1.99 Å from the H", "donated to N, 2.00 Å from the H"], "height_over_the_clean_face's_outermost_heavy_atom_ang": 0.1, "binding_energy_eV": {"r²SCAN": 402.42, "HSE06": 402.45, "PBEsol": 402.43}, "shifts": [{"from": "the substrate's own line", "eV": {"r²SCAN": 1.08, "HSE06": 1.05, "PBEsol": 0.96}, "initial-state_part_in_r²SCAN_eV": 0.6, "final-state_part_in_r²SCAN_eV": 0.48}], "in_r²SCAN": {"bader_charge_without_and_with_the_hole_e": [-1.68, -1.48], "correction_for_the_hole's_images_already_included_eV": 2.35}}], "agreement_of_the_functionals": {"shifts_whose_sign_they_agree_on": 4, "shifts_whose_sign_they_disagree_on": 0, "their_mean_span": "0.05 eV, or 3% of the shifts' mean size"}, "clean_face's_top_atoms'_binding_energies_in_r²SCAN_eV": ["N bonded to 2 H and Si, 0.0 Å deep: 402.44", "N bonded to H and 2 Si, 2.2 Å deep: 401.51", "N bonded to 3 Si, 2.4 Å deep: 401.51"], "structure": {"about": "In Å, with z along the outward normal. The atoms with lines are numbered, and the rest of the species and the slab's nearest atoms follow.", "cell_ang": [[11.558, 0.0, 0.0], [-1.572, 11.451, 0.0], [0.0, 0.0, 23.0]], "atoms": ["In1 0.00 0.00 0.00", "C2 -0.82 -0.87 1.83", "C3 2.09 -0.56 -0.43", "N4 -1.33 -1.35 -1.37", "C -0.62 2.09 -0.39", "H 0.25 2.71 -0.63", "H -1.07 2.48 0.52", "H -1.33 2.19 -1.21", "H -1.90 -0.72 1.88", "H -0.38 -0.42 2.72", "H -0.62 -1.94 1.87", "H 2.49 -1.11 0.42", "H 2.21 -1.19 -1.32", "H 2.72 0.33 -0.57", "H -0.99 -2.27 -1.07", "H -2.28 -1.17 -1.03", "Si -1.31 -1.30 -3.13", "H 2.19 0.21 -2.72", "H -2.97 0.87 -0.87", "H 0.12 2.01 -2.77", "H 1.18 -3.04 -0.78", "H -1.91 3.80 -2.85", "H 4.36 -1.68 -2.71", "N 0.31 -1.67 -3.58", "N -1.89 0.26 -3.59", "N -0.09 2.36 -3.69", "N -3.59 0.29 -1.42", "N 0.55 -3.46 -1.44", "N -2.39 -2.49 -3.81", "N 2.09 0.46 -3.70", "H 2.03 -5.84 -1.10", "H 6.45 -9.03 -1.02", "Si 0.84 -3.25 -3.14", "H 4.33 -6.99 -1.00", "N 4.29 -1.46 -3.69", "N 2.49 -3.57 -3.57", "Si -3.52 0.57 -3.12", "N -2.28 4.25 -3.67"]}, "run_times": ["the ground state of a slab in VASP, in PBEsol and then r²SCAN and then HSE06, with its answer to a field (133 atoms): 636 s on 16 vCPUs (AMD EPYC).", "a core hole of a slab in VASP, in PBEsol and then r²SCAN and then HSE06, 4 runs (133 atoms): 344 to 473 s each on 16 vCPUs (AMD EPYC, Intel Xeon)."]}